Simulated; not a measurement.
{"formula": "Fr4AuCl3", "space_group": "Cmmm", "property": "refractive index and optical absorption", "method": {"name": "r²SCAN+rVV10 by independent particles, moved to HSE06's gap, without excitons, local fields, phonons or spin–orbit coupling", "program": "dft", "known_error": "In our tests on 54 crystals with direct gaps over 1.2 eV, it missed the refractive index measured below the gap by 3% on average, while Abbe numbers were about a quarter too high, and absorption near the edge was often only half the measured."}, "notes": ["The onsets share the error of HSE06's gap. In our tests on 150 semiconductors to which it gave 1 to 4 eV, HSE06 missed the measured gap by 0.3 eV on average, and was up to about 1 eV too narrow in ionic ones.", "Coordinates of k are in the reciprocal axes of the conventional cell.", "The remaining notes are on the crystal's structure and ground state.", "Nearly all the compounds of Fr from which the hull is built are copies of like elements' compounds, so a missing competing phase is likelier than usual.", "In our tests on compounds of Rh, Ir, Pd, Pt or Au with oxygen or a halogen, the gap in r²SCAN+rVV10 was typically 30 to 50% narrower than HSE06's, which may itself be too wide."], "caution": "Some of these results are doubtful; see the notes after them.", "structure": {"cell": {"a": 10.078, "b": 14.208, "c": 5.011}, "sites": [["Fr", "4g", 0.2442, 0, 0], ["Fr", "4j", 0, 0.2476, 0.5], ["Au", "2c", 0.5, 0, 0.5], ["Cl", "2d", 0, 0, 0.5], ["Cl", "4e", 0.25, 0.25, 0]], "relaxed_in": "r²SCAN+rVV10", "starting_structure": "a guess, made by putting other elements into another crystal's structure, with its cell estimated from like compounds, by learned potentials and a fit to DFT's volumes"}, "values": {"refractive_index_at_long_wavelengths": 1.78, "electronic_permittivity": 3.16, "refractive_index_at_589_nm": 1.84, "refractive_index_at_589_nm_by_polarisation": {"along a": 1.83, "along b": 1.83, "along c": 1.84}, "birefringence_at_long_wavelengths": 0.002, "birefringence_at_589_nm": 0.005, "abbe_number": 18, "onset_of_direct_absorption_at_1_per_μm_eV": 3.91, "onset_above_band_gap_eV": 0.28, "onset_of_direct_absorption_at_10_per_μm_eV": 4.01, "direct_absorption_at_589_nm_per_μm": 0, "efficiency_of_an_ideal_solar_cell_0.5_μm_thick_by_direct_absorption_percent": 0.1}, "ground_state": {"method": "r²SCAN+rVV10", "program": "dft", "energy_above_hull_meV_per_atom": 66, "magnetic_order": "none"}, "notes_on_the_results": {"notes": ["Every transition is moved up by 0.34 eV, which makes the least direct gap 3.90 eV, as in HSE06. The band gap in HSE06 is 3.63 eV, and without phonons nothing is absorbed between the two.", "The transition across r²SCAN+rVV10's least direct gap, at the zone-boundary point k = (0.5, 0.5, 0), is allowed: its Kane energy 2|p|²/m is 2.36 eV, as a mean over polarisations (5.6 along a, 1.5 along b and 0.00 along c).", "The polarisations' onsets lie close together: their spread, from where one reaches 1 per μm to where all do, is 0.07 eV.", "Up to 11 eV, the mean ε₂, smoothed by 0.1 eV, has peaks of 3.3 at 4.7 eV, 2.3 at 5.8 eV, 1.7 at 7.2 eV and 2.0 at 8.6 eV.", "Spin–orbit coupling, which is left out, narrows the least direct gap by 0.09 eV, and may move the onsets by as much."]}, "run_times": {"this_property": ["HSE06 single point with band energies (8 atoms, 16 k-points, bands at 1 k-point): 10 s on 16 vCPUs (Intel Xeon).", "r²SCAN+rVV10 single point with independent-particle optics, 2 runs (8 atoms, 54 k-points): 45 s (1 k-point for the optics, 27 empty bands) and 7.3 min (60 empty bands, k·p interpolation between the k-points) on 4 vCPUs (Intel Xeon).", "Together these used 35 vCPU-minutes."]}}